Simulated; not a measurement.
{"formula": "Sr2IrGe", "space_group": "R3m", "property": "one free layer's structure and bands, and the energy to peel it off the crystal", "method": {"name": "r²SCAN+rVV10", "program": "dft", "known_error": "Layers with moments or a Hubbard U are all but untested against measurement, and in our tests of r²SCAN+rVV10 on others its exfoliation energies lay within the wide scatter of measurements for three crystals and 35% under the one measurement for a fourth, and of gapless layers only graphene has been compared, whose work function it put 0.3 eV too low."}, "notes": ["Energies are for each Å² that the layer has in the crystal.", "The layer's values leave out spin–orbit coupling.", "r²SCAN can give a metal moments that the real one lacks, so the layer's may be false, and so may the bands that it has with them.", "The layer was relaxed with about 14 Å of vacuum between its images, keeping its symmetry, and wasn't tested for distortions or unstable vibrations. Its cell is converged to about 0.3% by its stress, with any steps made between relaxations in fixed cells.", "The space group and the ground state are the bulk crystal's, as are the sizes of the errors in the later notes, though their warnings about the method hold for the layer too."], "caution": "Some of these results are doubtful; see the notes after them.", "structure": {"free_layer": {"layer_group_in_its_standard_setting": "p-6m2", "cell": {"a": 4.35, "b": 4.35, "gamma": 120.0}, "columns": ["element", "x", "y", "height_Å"], "atoms": [["Sr", 0.0, 0.0, -1.937], ["Sr", 0.0, 0.0, 1.937], ["Ir", 0.3333, 0.6667, 0.0], ["Ge", 0.6667, 0.3333, 0.0]], "relaxed_in": "r²SCAN+rVV10"}, "bulk_crystal": {"cell": {"a": 4.273, "c": 24.662}, "sites": [["Sr", "3a", 0, 0, 0], ["Sr", "3a", 0, 0, 0.1677], ["Ir", "3a", 0, 0, 0.4171], ["Ge", "3a", 0, 0, 0.7505]], "relaxed_in": "r²SCAN+rVV10", "starting_structure": "a calculated one from the Alexandria database"}}, "values": {"exfoliation_energy_meV_per_Å2": 45.0, "exfoliation_energy_meV_per_atom": 178, "layer_band_gap_eV": 0.0, "layer_states_at_fermi_level_per_eV_per_atom": 0.89, "layer_work_function_eV": 2.9, "layer_magnetic_order": "ferromagnetic", "layer_net_moment_μB_per_formula_unit": 0.3, "layer_thickness_between_outermost_nuclei_Å": 3.87, "layer_strain_when_freed_percent": 1.8, "layer_spacing_in_the_crystal_Å": 8.22, "shortest_contact_between_layers_Å": 4.77}, "ground_state": {"method": "r²SCAN+rVV10", "program": "dft", "energy_above_hull_meV_per_atom": 67, "magnetic_order": "none"}, "notes_on_the_results": {"notes": ["Those differ slightly, which adds to the error of any difference between the runs, and can by itself fail a check.", "Unlike the crystal, the free layer has moments, from a start with parallel spins, which alone was tried.", "The shortest contact between the crystal's layers is Sr–Sr, which may be partly a chemical bond, unlike those in the van der Waals crystals of our tests."]}, "run_times": {"this_property": ["r²SCAN+rVV10 single point (4 atoms, 1,352 k-points): 40 s on 4 vCPUs (AMD EPYC).", "r²SCAN+rVV10 single point (4 atoms, 1,352 k-points): 30 s on 16 vCPUs (AMD EPYC).", "r²SCAN+rVV10 single point, 4 runs (4 atoms, 169 k-points, cell with vacuum): from 17 s to 95 s (spin-polarised) on 4 vCPUs (AMD EPYC), summing to 4.0 min.", "r²SCAN+rVV10 relaxation in a fixed cell, 3 runs (4 atoms, 169 k-points, spin-polarised, cell with vacuum, 4 steps): 63 s to 1.9 min each on 16 vCPUs (AMD EPYC), summing to 4.1 min.", "r²SCAN+rVV10 single point with band energies (4 atoms, 169 k-points, bands at 90 k-points, spin-polarised, cell with vacuum): 36 s on 16 vCPUs (AMD EPYC).", "Together these used 1.7 vCPU-hours."]}}